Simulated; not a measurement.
{"property": "capture of carriers at a defect's level", "host": "wurtzite GaN", "formula": "GaN", "space_group": "P6_3mc", "defect": "Al on a site of Ga next to an interstitial N", "symbol": "Al_Ga–N_i", "level": "(0/-1)", "series": ["Capture at the levels of Al_Ga–N_i in wurtzite GaN", "Capture at the (0/-1) level of Al_Ga in wurtzite GaN, alone and with a neighbouring defect", "Capture at the (0/-1) level of N_i in wurtzite GaN, alone and with a neighbouring defect"], "method": "Every value is calculated by DFT, and not measured, in our plane-wave PAW DFT code. Each is under its method's name: the screened hybrid HSE06; DD-r²SCAN, which is r²SCAN with a share of 1/ε∞ = 0.184 of unscreened exact exchange; the middle-range hybrid HISS; or plain r²SCAN, whose gap is too narrow. The cell has 156 sites, on r²SCAN's lattice, with one mean-value k-point and smooth cutoffs centred on 480 eV (HSE06 and HISS) and 510 eV (DD-r²SCAN and r²SCAN). Each charge's start came from a search of many sites, shapes and spins in r²SCAN and HSE06, on an earlier build. HSE06 relaxed those starts. To find two states that a downhill path joins, one charge's structure is then given the other charge and relaxed. Each method relaxed both states at those spins, and followed each along the line through the minima, with closed shells kept unpolarised. Lower electronic states were searched for at both minima's structures, and not at the other points. The points take a looser SCF tolerance than the default, which moved a test's energy by under 0.2 meV. Where the carrier leaves its orbital on the defect, the difference of the two curves is extended as a straight line. Levels have Kumagai and Oba's correction (Phys. Rev. B 89, 195205), and count from that method's own band edges. The ions beyond the cell are added, as a second vibration that a point charge displaces, to the relaxation energies, Huang–Rhys factors, light, barriers and cross-sections. Cross-sections follow Alkauskas, Yan and Van de Walle (Phys. Rev. B 90, 075202), on each method's anharmonic curves. All take HSE06's electron–phonon coupling with the bands within 26 meV of the edge, uncorrected for the cell's charge, and a point charge's Sommerfeld factor at HSE06's harmonic mean mass. That analysis is by our own code. There is no spin–orbit coupling, dispersion term, vibrational entropy or narrowing of the gap by vibrations.", "lab_check": {"result": "This kind missed most of the marks that were set before it was compared with measurements. Only its levels passed. The figures are HSE06's, mostly for Si, Ge and GaN, and no gate oxide or silicon nitride was checked.", "levels": "Passed in HSE06 and DD-r²SCAN, and missed in the other two. 55 of 57 were found, and missed by 0.13 eV on average (10% of the gap), and by up to 0.67. DD-r²SCAN's missed by 0.13, HISS's by 0.18 and r²SCAN's by 0.28. Differences within a host missed by 0.14 eV, which is 90% of their mean size, though those over 0.2 eV had the right sign in 93% of pairs. The only three in oxides (Ga₂O₃ and ZnO) were all about 0.4 eV too shallow (34 to 71% of their depth). HSE06's gaps of GaN and AlN are 8% too narrow, and the other hybrids' 5 to 16% too wide. Oxides' gaps may be further off.", "relaxation_energies": "Missed. 20 were too large by 0.17 eV on average (53% of the measured mean), as an offset and not a factor, and the other hybrids' were larger still. In GaN about 0.07 eV of that comes from how the measured ones are defined. Changes within a host were good to 28%, and those over 0.1 eV had the right sign in 96% of pairs. Ten phonon energies were 37% too low, largely as they leave out the ions beyond the cell.", "light": "Missed. All 16 energies were too low, by 0.45 eV on average (17%; DD-r²SCAN's missed by 12% and HISS's by 11%) and by up to 1.3 in ZnO, though changes over 0.2 eV within a host all had the right sign. Ten widths in GaN were within 11% on average, but their order was unreliable.", "cross_sections": "Missed badly. 30 of 44 got a value. The 16 that release under three times their relaxation energy were off by a median factor of 10, and by up to 10⁵. The other 14 were off by a median factor of about 6,000, and by up to 10¹⁰ or more, nearly all too low, as were all 7 at attractive centres.", "barriers": "Missed. The cross-sections' own had a value for only 11, which missed by 0.02 eV on average, or as much as their size. Of the 16 classical barriers on the curves, 8 were under 0.1 eV, and the rest were 0.12 to 2.3 eV. So a high barrier or a small cross-section here doesn't show that the real capture is slow."}, "known_error": "A random sample, of 69 levels of 25 defects, was repeated in HSE06 in a cell about twice as large, at one k-point. In gaps over 2 eV the levels moved by 0.3% of the gap on average, the relaxation energies by 1.5% of their mean and the barriers by 5% of theirs. In narrower gaps those were 1.3%, 7% and 27%, the last mostly in a few cases. Cross-sections typically moved under twofold, but at worst by over 10⁵ (in Ge). By the later, fuller set of those repeats, about one in nine distances between the minima, and one in seven Huang–Rhys factors, moved by 10% or more. Searching 26 crossings in all coordinates changed their barriers by about 20% of their mean, and lowered 5 by over 0.1 eV. In a small cell, VASP's HSE06 repeated 172 sums of the two relaxation energies to 0.3% of their mean in the wider gaps, and to 0.5% in the narrower. In one more it ended in another electronic state, and was 55% higher. A barrier that rests on an extended curve is rough. Searching 61 defects again, with three times the random moves, found a lower state at 7 of their 183 stable charges (4%).", "definitions": "Q is the mass-weighted distance along the straight line from the higher charge's minimum (x = 0) to the lower's (x = 1). A charge's relaxation energy is its energy at the other's structure above its own minimum. Its phonon energy is from the cell's curvature along Q about that minimum, and its Huang–Rhys factor counts the phonons in its relaxation. A barrier on the curves is the least classical energy at which the two states meet, with the carrier at its band's edge. Tunnelling or a crossing off the line can make a real activation energy far lower, and a repulsive centre's field adds to it. Marcus's is (released − λ)²/4λ, for the mean relaxation energy λ, where the two are within twofold. A capture is inverted if it releases more than the final charge's relaxation energy. Light's energies are vertical ones, between the level and that band's edge. They're given where they lie in the gap and both charges keep the carrier on the defect, and don't show that it glows. A width is at half height, for a Gaussian. It takes one vibration along the line for all those in the cell, and so is narrower than they would give wherever soft and stiff ones both take part. A cross-section is for direct capture by many phonons alone, into one final structure, and is the coefficient over √(3kT/m), with the density-of-states mass. It leaves out capture through excited or hydrogen-like states, other vibrations, Auger capture and light, so a real one can be far larger. The carrier is taken to be in its band, though many oxides trap holes by themselves. A host's atom between the sites, with an empty site beside it, has sometimes just swung aside by about 1 Å, with its bonds whole. A small v is a vacancy.", "notes_with_values_in_HSE06_unless_they_name_another_method": ["Some of these results are doubtful; see the notes after them."], "band_gap_eV": {"HSE06": 3.21, "DD-r²SCAN": 3.69, "HISS": 4.06, "r²SCAN": 2.36}, "level_above_valence_band_eV": {"HSE06": 2.39, "DD-r²SCAN": 2.67, "HISS": 2.83, "r²SCAN": 1.85}, "distance_between_the_minima_u½Å": {"HSE06": 3.21, "DD-r²SCAN": 3.25, "HISS": 3.32, "r²SCAN": 3.18}, "longest_move_of_an_atom_Å": {"HSE06": 0.43, "DD-r²SCAN": 0.43, "HISS": 0.43, "r²SCAN": 0.43}, "part_of_each_relaxation_energy_from_ions_beyond_the_cell_eV": 0.14, "states": [{"charge": 0, "net_spin_μB": 1, "structure_in_HSE06": "One Al lies on a 4-fold site of Ga, with 5 N at 1.86 to 2.02 Å. One N lies 0.84 Å from a 4-fold site of N, with 1 N at 1.36 Å, 1 Ga at 1.83 Å and 1 Al at 1.86 Å. Those two atoms are 1.86 Å apart. Of the host's other atoms, these have drawn apart: N–Ga from 1.95 to 2.91 Å.", "relaxation_energy_eV": {"HSE06": 1.15, "DD-r²SCAN": 1.21, "HISS": 1.31, "r²SCAN": 1.05}, "phonon_energy_meV": {"HSE06": 28, "DD-r²SCAN": 29, "HISS": 30, "r²SCAN": 28}, "Huang_Rhys_factor": {"HSE06": 37.0, "DD-r²SCAN": 38.0, "HISS": 40.0, "r²SCAN": 34.0}}, {"charge": -1, "net_spin_μB": 0, "structure_in_HSE06": "One Al lies on a 4-fold site of Ga, with 5 N at 1.85 to 1.97 Å. One N lies 0.98 Å from a 4-fold site of N, with 1 N at 1.47 Å, 2 Ga at 1.80 to 2.11 Å and 1 Al at 1.85 Å. Those two atoms are 1.85 Å apart. Of the host's other atoms, these have drawn apart: N–Ga from 1.95 to 2.89 Å.", "relaxation_energy_eV": {"HSE06": 1.06, "DD-r²SCAN": 1.08, "HISS": 1.1, "r²SCAN": 1.0}, "phonon_energy_meV": {"HSE06": 40, "DD-r²SCAN": 40, "HISS": 40, "r²SCAN": 39}, "Huang_Rhys_factor": {"HSE06": 24.0, "DD-r²SCAN": 25.0, "HISS": 26.0, "r²SCAN": 23.0}}], "electron_capture": {"reaction": "Al_Ga–N_i(0) + e⁻ → Al_Ga–N_i(-1)", "centre": "neutral", "energy_released_eV": {"HSE06": 0.82, "DD-r²SCAN": 1.03, "HISS": 1.22, "r²SCAN": 0.52}, "barrier_on_the_curves_eV": {"HSE06": 0.02, "DD-r²SCAN": 0.0, "HISS": 0.01, "r²SCAN": 0.09}, "Marcus's_barrier_eV": {"HSE06": 0.02, "DD-r²SCAN": 0.0, "HISS": 0.0, "r²SCAN": 0.06}, "emitted_light_eV": {"HISS": 0.12}, "absorbed_light_that_frees_the_carrier_eV": {"HSE06": 1.97, "DD-r²SCAN": 2.23, "HISS": 2.53, "r²SCAN": 1.57}, "direct_multiphonon_cross_section_at_300_K_cm²": {"HSE06": 4.6e-16, "DD-r²SCAN": 1.1e-15, "HISS": 1.1e-15, "r²SCAN": 3.1e-17}, "its_range_among_the_hybrids_in_decades": 0.4, "in_HSE06": {"coupling_eV_per_u½Å": 0.009, "coupling_taken_at": "Al_Ga–N_i(-1)", "Sommerfeld_factor_at_300_K": 1.0, "coefficient_at_300_K_cm³_per_s": 1.2e-08, "cross_section_cm²": {"150 K": 6.3e-16, "450 K": 3.7e-16}, "its_activation_energy_near_300_K_eV": -0.01}}, "hole_capture": {"reaction": "Al_Ga–N_i(-1) + h⁺ → Al_Ga–N_i(0)", "centre": "attractive", "energy_released_eV": {"HSE06": 2.39, "DD-r²SCAN": 2.67, "HISS": 2.83, "r²SCAN": 1.85}, "barrier_rests_on_an_extended_curve_in": "HSE06, DD-r²SCAN, HISS and r²SCAN", "Marcus's_barrier_eV": {"HSE06": 0.38, "DD-r²SCAN": 0.51, "HISS": 0.55, "r²SCAN": 0.17}, "emitted_light_eV": {"HSE06": 1.25, "DD-r²SCAN": 1.46, "HISS": 1.52, "r²SCAN": 0.8}, "its_width_at_0_K_eV": {"HSE06": 0.44, "DD-r²SCAN": 0.45, "HISS": 0.48, "r²SCAN": 0.42}, "absorbed_light_that_frees_the_carrier_eV": {"HISS": 3.94}, "doubts_on_the_cross_section": "With the coupling at Al_Ga–N_i(-1) instead, HSE06 gives 2.1e-20 cm². An attractive centre often captures much faster through its hydrogen-like states.", "direct_multiphonon_cross_section_at_300_K_cm²": {"HSE06": 3.5e-19, "DD-r²SCAN": 1.2e-20, "HISS": 9.9e-21, "r²SCAN": 1.7e-16}, "its_range_among_the_hybrids_in_decades": 1.5, "in_HSE06": {"coupling_eV_per_u½Å": 0.015, "coupling_taken_at": "Al_Ga–N_i(0)", "Sommerfeld_factor_at_300_K": 12.0, "coefficient_at_300_K_cm³_per_s": 3.5e-12, "cross_section_cm²": {"150 K": 1.9e-19, "450 K": 1e-18}, "its_activation_energy_near_300_K_eV": 0.05}}, "agreement_between_methods": {"the_level_lies": {"in the gap's upper half": "HSE06, DD-r²SCAN, HISS and r²SCAN"}, "the_lower_barrier_on_the_curves_is": {"the electron's": "HSE06, DD-r²SCAN, HISS and r²SCAN"}, "the_electron's_capture_is": {"not inverted": "HSE06, DD-r²SCAN and r²SCAN", "inverted": "HISS"}, "the_hole's_capture_is": {"inverted": "HSE06, DD-r²SCAN, HISS and r²SCAN"}, "range_of_λ_among_the_hybrids_as_percent_of_its_mean": 9}, "atoms_in_HSE06": {"orbital_that_takes_the_carrier": "By Löwdin's projections at x = 0.5 and one k-point, which can make like atoms differ, it has 54% on N1 (mostly p) and 15% on N2 (mostly p), and 2% on the half of the atoms that is furthest from the defect.", "bonds_and_near_distances_that_change_most_Å_from_0_to_-1": ["Ga3–N1 2.790 → 2.114", "Ga3–N7 1.982 → 2.190", "N2–N1 1.362 → 1.467", "Ga2–N2 1.940 → 1.884", "N2–Al1 2.021 → 1.969", "Ga4–N6 1.929 → 1.886"], "columns": "atom | place at x = 0, in Å from the defect's middle | move to x = 1, in Å | moments at x = 0 and 1, in μB | Bader charges likewise", "nearest_atoms": ["Al1 | 0.91 0.14 0.10 | -0.06 -0.04 0.02 | 0.02 0.00 | 2.50 2.50", "N1 | -0.91 -0.14 -0.10 | -0.03 -0.20 0.38 | 0.54 0.00 | -0.95 -1.32", "N2 | -0.35 -1.17 -0.79 | 0.00 -0.02 0.02 | 0.18 0.00 | -1.13 -1.29", "Ga1 | -2.67 0.28 0.21 | 0.03 0.01 0.01 | 0.02 0.00 | 1.68 1.67", "N3 | 2.46 -0.78 -0.53 | -0.01 -0.01 0.01 | 0.00 0.00 | -1.86 -1.85", "N4 | 0.88 1.92 -0.56 | -0.03 -0.04 0.00 | 0.01 0.00 | -1.86 -1.86", "N5 | 0.87 0.09 2.01 | 0.08 0.03 0.03 | 0.01 0.00 | -1.85 -1.86", "Ga2 | -0.73 -0.90 -2.67 | 0.00 0.03 0.08 | 0.04 0.00 | 1.70 1.69", "N6 | -2.45 0.14 2.13 | -0.09 0.07 0.05 | 0.03 0.00 | -1.68 -1.69", "Ga3 | -0.78 -0.79 2.61 | -0.02 0.02 -0.27 | 0.01 0.00 | 1.70 1.72", "Ga4 | -2.38 1.97 2.71 | -0.02 0.03 0.02 | 0.00 0.00 | 1.69 1.69", "N7 | -0.78 -0.82 4.59 | -0.01 0.00 -0.06 | 0.00 0.00 | -1.69 -1.67"]}, "curves_in_HSE06": {"columns": "x | Q in u½Å | the cell's energy in eV above its own minimum, of Al_Ga–N_i(0) | of Al_Ga–N_i(-1). Brackets mark a point that the curve leaves out, as one charge's electrons are changing their state there or before it, and a dash one that wasn't obtained.", "points": ["-1.47 | -4.73 | 2.628 | –", "-1.12 | -3.59 | 1.425 | (2.876)", "-0.76 | -2.44 | 0.622 | 2.023", "-0.38 | -1.22 | 0.147 | 1.403", "0.00 | 0.00 | 0.000 | 0.912", "0.25 | 0.80 | 0.061 | 0.607", "0.50 | 1.61 | 0.245 | 0.323", "0.75 | 2.41 | 0.555 | 0.097", "1.00 | 3.21 | 1.003 | 0.000", "1.32 | 4.23 | (1.832) | 0.252", "1.47 | 4.72 | – | 0.645", "1.64 | 5.28 | – | 1.467", "1.79 | 5.76 | – | 2.683"]}, "host_crystal": {"primitive_cell_Å": ["3.1839 0.0000 0.0000", "-1.5920 2.7574 0.0000", "0.0000 0.0000 5.1846"], "supercell_matrix": [[3, -1, 1], [-2, -3, 2], [1, -2, -2]], "nearest_image_Å": 12.6, "means_over_directions_in_r²SCAN": {"optical_permittivity": 5.43, "static_permittivity": 9.95, "mean_longitudinal_optical_phonon_meV": 91}, "masses_of_one_band_and_valley_in_HSE06": {"electron": {"density_of_states": 0.2, "harmonic_mean": 0.2}, "hole": {"density_of_states": 1.4, "harmonic_mean": 0.51}}}, "notes_on_the_results": {"notes_with_values_in_HSE06_unless_they_name_another_method": ["This Al_Ga–N_i(0) lies 0.04 eV above the lowest that was found at that charge. The level between the two charges' lowest states is at 2.43 eV from the valence band's edge."]}, "run_times": ["HSE06 relaxation and search for lower electronic states in our DFT code, 3 runs (157 atoms): 21 to 33 s each on one H100.", "HSE06 in our DFT code: both charges' relaxations, the points of both curves, and the searches for lower electronic states (157 atoms): 177 s on one H100.", "HSE06 relaxation of the perfect supercell, and band edges in the primitive cell, in our DFT code (156 atoms): 19 s on one H200.", "HSE06 electron–phonon couplings with the band edges in our DFT code (157 atoms): 129 s on one H100.", "DD-r²SCAN in our DFT code: both charges' relaxations, the points of both curves, and the searches for lower electronic states (157 atoms): 243 s on one H100.", "DD-r²SCAN relaxation of the perfect supercell, and band edges in the primitive cell, in our DFT code (156 atoms): 17 s on one H200.", "HISS in our DFT code: both charges' relaxations, the points of both curves, and the searches for lower electronic states (157 atoms): 243 s on one H100.", "HISS relaxation of the perfect supercell, and band edges in the primitive cell, in our DFT code (156 atoms): 28 s on one H200.", "r²SCAN in our DFT code: both charges' relaxations, the points of both curves, and the searches for lower electronic states (157 atoms): 838 s on 32 vCPUs (AMD EPYC 9755).", "r²SCAN relaxation of the perfect supercell, and band edges in the primitive cell, in our DFT code (156 atoms): 12 s on one H200."]}